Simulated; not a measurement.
{"formula": "C22H32MnN12O10", "space_group": "P-1", "property": "band gap", "method": {"name": "HSE06, without phonons or spin–orbit coupling", "program": "dft", "known_error": "In our tests on eight chalcogenides of divalent manganese, HSE06 missed the measured gap by 0.3 eV on average, and was about 1 eV too narrow in the one oxide."}, "notes": ["Excitations within a partly filled d shell can absorb light far below this gap.", "Coordinates of k are in the reciprocal axes of the conventional cell.", "The remaining notes are on the crystal's structure and ground state.", "r²SCAN+rVV10 can choose the wrong magnetic order, or give one to a crystal that really has none."], "caution": "The crystal's structure or ground state is in some doubt; see the notes after the results.", "structure": {"cell": {"a": 8.412, "b": 8.766, "c": 10.87, "alpha": 110.21, "beta": 107.62, "gamma": 102.61}, "sites": [["Mn", "1a", 0, 0, 0], ["C", "2i", 0.0697, 0.2838, 0.452], ["C", "2i", 0.1157, 0.4934, 0.8877], ["C", "2i", 0.1841, 0.1698, 0.6231], ["C", "2i", 0.2567, 0.4595, 0.9646], ["C", "2i", 0.2873, 0.637, 0.8065], ["C", "2i", 0.3327, 0.1319, 0.6923], ["C", "2i", 0.3627, 0.2635, 0.4978], ["C", "2i", 0.3325, 0.7362, 0.4488], ["C", "2i", 0.4225, 0.5163, 0.96], ["C", "2i", 0.4346, 0.6049, 0.8757], ["C", "2i", 0.486, 0.1642, 0.6675], ["O", "2i", 0.0441, 0.1501, 0.6402], ["O", "2i", 0.0739, 0.9227, 0.1728], ["O", "2i", 0.1266, 0.277, 0.1617], ["O", "2i", 0.2486, 0.0114, 0.9874], ["O", "2i", 0.3708, 0.3168, 0.4085], ["N", "2i", 0.1287, 0.5826, 0.8113], ["N", "2i", 0.2118, 0.2371, 0.5282], ["N", "2i", 0.3598, 0.0641, 0.7881], ["N", "2i", 0.3973, 0.8827, 0.2535], ["N", "2i", 0.4796, 0.9433, 0.1815], ["N", "2i", 0.5031, 0.2291, 0.5728], ["H", "2i", -0.0154, 0.4462, 0.887], ["H", "2i", 0.0206, 0.7116, 0.4948], ["H", "2i", 0.0026, 0.8131, 0.6603], ["H", "2i", 0.0107, 0.896, 0.2294], ["H", "2i", 0.0359, 0.3228, 0.1844], ["H", "2i", 0.1278, 0.4106, 0.457], ["H", "2i", 0.188, 0.9039, 0.2071], ["H", "2i", 0.211, 0.2888, 0.2524], ["H", "2i", 0.2331, 0.3881, 0.0251], ["H", "2i", 0.2675, 0.8242, 0.4266], ["H", "2i", 0.2836, 0.0281, 0.9126], ["H", "2i", 0.2973, 0.712, 0.746], ["H", "2i", 0.2423, 0.6019, 0.3758], ["H", "2i", 0.3437, 0.9905, 0.052], ["H", "2i", 0.3664, 0.7577, 0.5597], ["H", "2i", 0.4422, 0.3463, 0.134]], "relaxed_in": "r²SCAN+rVV10", "starting_structure": "a measured one from the Crystallography Open Database"}, "values": {"band_gap_eV": 3.2, "gap_type": "direct", "valence_top_at": "zone-boundary point k = (0.5, 0, 0)", "conduction_bottom_at": "zone-boundary point k = (0.5, 0, 0)", "least_direct_gap_eV": 3.2}, "ground_state": {"method": "r²SCAN+rVV10", "program": "dft", "energy_above_hull_meV_per_atom": 181, "band_gap_eV": 1.38, "magnetic_order": "ferromagnetic", "kind_of_order_is_decided_in_this_method": false}, "notes_on_the_results": {"notes": ["Both edges belong to the majority spin.", "The valence bands are as high at the zone-boundary point k = (0.5, −0.5, 0), to within 0.01 eV.", "The remaining notes are on the crystal's structure and ground state.", "Its volume ends 8% smaller than in the measured structure from which it began. The calculation leaves out thermal and zero-point expansion.", "The magnetic order is undecided, since the lowest states are too close to rank with confidence. The spins lie 8.4 Å or more apart and hardly couple, so they would be paramagnetic at all but the lowest temperatures."]}, "run_times": {"this_property": ["HSE06 single point with band energies (77 atoms, 12 k-points, bands at 4 k-points, spin-polarised): 1.8 min on 32 vCPUs (Intel Xeon)."]}}